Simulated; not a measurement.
{"material": "amorphous SiO₂/largely crystalline HfO₂ with an oxide layer of 75% Li and 25% Ca", "family": "dipole layers between amorphous silica and largely crystalline hafnia", "design": {"dopant": "Li", "codopant": "Ca", "share": 25}, "added_cations_1e14_per_cm2": {"Ca": 1.81, "Li": 5.44}, "method": "Learned potentials made this structure. NEP89 quenched the two films, and PET-MAD relaxed them, and then, with every mass set to 25 u, melted the middle of the stack at 5000 K, held it at 3200 K for 4.5 ps, cooled it to 1400 K in 9 ps and then to 100 K, and relaxed it. r²SCAN at 500 eV (PAW, Γ point, dipole correction) then relaxed it for up to 12 steps, towards 0.12 eV/Å. Atoms tagged 0 stayed where the potentials put them, and those tagged 2 moved as one body. The undoped stacks' and crystalline oxides' values were calculated beforehand in the DFT code, with the same PAW files. A threshold shift is the vacuum step of a blank, which is the same stack with a layer of HfO₂, less this stack's.", "check_against_measurements": "This method missed its check: for six elements, differences between mean shifts were 0.32 V off, where 0.25 was allowed and predicting no change gives 0.44. That supports a large change's direction, and not its size. The other quantities are unchecked. No measured shift was compared for Ca. No measured shift was compared for Li.", "limits": "There is no silicon channel, gate metal or fixed charge, and the layer was put at the interface by hand. The potentials have no explicit long-range electrostatics. PET-MAD's energies favour large dipoles more than r²SCAN's do, so it probably exaggerates differences between layers. The slab's free faces can set its gap. The melt's height is fixed by an assumed volume for each oxide, which the added thickness mostly repeats.", "note": "This is one small glass. Its step scatters from glass to glass by 0.6 to 1.2 V, depending on the layer, so only the mean of many is a prediction. A state's shares are as the DFT code divides it among the atoms, and another division would give other shares.", "zero_of_the_shifts": "The blank only adds HfO₂ to HfO₂, which should shift nothing, yet its vacuum step lies 0.26 ± 0.05 V from that of the stack with no layer, for an unknown cause. So the zero of these shifts is unsure by about that much, and those from the blank were mostly more negative than the measured ones.", "threshold_shift_of_all_cells_V": {"mean": -0.872, "standard_error": 0.086, "cells": 127, "mean_from_the_stack_with_no_layer": -0.613}, "r2SCAN": {"vacuum_step_hafnia_less_silica_eV": -0.495, "slab_gap_eV": 4.444, "highest_filled_state_shares": {"Si": 0.0, "O": 0.95, "Hf": 0.05, "Li": 0.0, "Ca": 0.0}, "lowest_empty_state_shares": {"Si": 0.13, "O": 0.62, "Hf": 0.15, "Li": 0.08, "Ca": 0.02}, "threshold_shift_V": -0.897, "largest_force_left_eV_per_angstrom": 0.146, "dopants": {"Ca": {"effective_coordination_number": 5.06, "oxygen_bond_angstrom": 2.362, "share_of_its_oxygens_on_Si": 0.64, "share_of_its_oxygens_on_Hf": 0.45}, "Li": {"effective_coordination_number": 2.57, "oxygen_bond_angstrom": 1.959, "share_of_its_oxygens_on_Si": 0.62, "share_of_its_oxygens_on_Hf": 0.46}}, "Si_O_Si_bridges": 44, "oxygens_on_one_Si": 8, "O_O_bonds": 0}, "structure_from_the_learned_potentials": {"cell_angstrom": [10.5, 10.5, 28.0], "elements": "Si O O O O O O O O O Si Si O Si O O O O O Si O O Si Si Si O O Si O O O O O Si Si Si Si O O O Si O Si O O Si O Si O O O O O O O Si Si O O Si O Si Si O O Si O O O O O Si Hf Hf O Hf Hf O O O Hf O Hf O O O O O O O O O O O Hf Hf O O O O O O O O O O O Hf O O O Hf O Hf Hf O Hf O O Hf O Hf Hf O O Hf O O Hf O O Hf Hf O Hf O O O Hf O Hf O O Hf Li Li Li O O Li Li Ca O O Li Ca O", "tags": "0100100000001111101000011001101000111101010101101010101100100110000111101112121222122222222111221122211212211212121112121222111221112121111212211111111111111", "positions_angstrom": [[1.001, 0.464, 6.388], [0.676, 9.223, 10.138], [0.733, 9.462, 5.762], [10.414, 1.648, 6.047], [3.296, 6.914, 10.592], [9.079, 9.995, 8.726], [3.467, 5.588, 7.6], [7.79, 6.24, 5.4], [2.524, 7.428, 5.775], [0.857, 7.606, 7.713], [3.625, 1.691, 6.852], [9.263, 5.832, 5.983], [0.431, 10.346, 12.511], [3.871, 8.379, 11.026], [7.836, 2.326, 10.292], [7.543, 3.961, 12.294], [7.341, 6.572, 11.867], [1.061, 4.887, 7.95], [2.707, 9.176, 11.806], [0.24, 6.236, 8.343], [2.949, 3.075, 7.339], [9.174, 3.035, 8.08], [0.988, 7.881, 6.111], [8.122, 5.199, 11.448], [3.171, 5.337, 11.089], [4.939, 6.402, 5.452], [7.831, 2.153, 6.022], [3.35, 8.339, 15.53], [0.202, 6.375, 9.934], [4.55, 7.909, 7.532], [4.562, 1.412, 10.582], [6.599, 3.22, 8.08], [0.977, 0.293, 7.994], [2.572, 4.368, 8.213], [0.241, 1.392, 11.949], [0.059, 10.452, 9.276], [0.412, 6.222, 11.524], [7.416, 8.978, 10.6], [10.41, 6.859, 5.39], [5.216, 8.157, 12.015], [3.802, 6.824, 6.567], [0.131, 1.226, 10.295], [9.294, 2.764, 6.456], [8.046, 4.827, 9.859], [5.089, 1.95, 6.184], [6.518, 7.718, 11.094], [2.902, 4.272, 9.814], [7.906, 3.385, 9.057], [3.9, 9.836, 15.22], [3.947, 0.714, 8.085], [6.544, 1.647, 12.556], [9.305, 6.053, 7.607], [9.292, 1.936, 12.472], [6.349, 5.993, 7.562], [1.727, 5.347, 11.905], [7.809, 2.346, 11.946], [7.565, 9.588, 9.056], [6.233, 4.165, 5.625], [0.508, 7.677, 12.231], [6.339, 5.727, 5.955], [6.504, 0.295, 8.83], [4.894, 0.407, 9.368], [1.078, 9.11, 11.711], [2.498, 0.951, 5.94], [7.126, 8.416, 8.037], [6.422, 2.822, 6.493], [9.533, 4.225, 5.731], [9.614, 5.422, 12.048], [5.83, 7.0, 9.826], [4.344, 4.777, 11.986], [4.468, 9.374, 9.881], [5.906, 7.376, 8.267], [1.865, 2.642, 18.485], [8.839, 2.784, 18.508], [6.894, 6.894, 18.297], [8.854, 6.978, 22.181], [5.215, 7.991, 18.473], [1.85, 8.232, 20.596], [3.543, 9.392, 18.891], [1.853, 0.257, 20.791], [3.603, 9.644, 21.08], [5.352, 8.232, 20.598], [7.248, 5.296, 17.019], [0.106, 5.828, 22.604], [3.602, 3.021, 22.552], [8.853, 5.505, 20.795], [0.103, 8.268, 22.553], [5.351, 2.982, 20.595], [7.099, 3.02, 22.551], [7.102, 8.27, 22.556], [3.604, 0.581, 22.605], [1.767, 6.431, 16.884], [3.501, 4.09, 18.884], [1.472, 2.313, 12.363], [3.603, 4.393, 21.08], [0.103, 9.643, 21.083], [7.179, 4.128, 18.926], [3.688, 4.598, 15.123], [0.103, 3.02, 22.549], [7.102, 0.581, 22.61], [1.853, 2.983, 20.595], [7.203, 9.365, 19.012], [0.077, 4.094, 18.893], [3.604, 5.83, 22.607], [1.784, 1.046, 16.934], [8.852, 8.232, 20.598], [5.355, 0.257, 20.791], [10.492, 0.196, 17.394], [6.802, 5.268, 15.1], [5.352, 5.507, 20.792], [1.784, 3.856, 16.888], [7.102, 9.643, 21.085], [2.842, 7.486, 14.285], [1.854, 6.977, 22.178], [5.353, 2.801, 18.49], [0.072, 1.569, 18.818], [7.13, 0.185, 17.453], [8.852, 0.256, 20.796], [5.503, 9.478, 17.186], [5.353, 1.728, 22.179], [8.901, 6.557, 16.836], [8.853, 1.728, 22.18], [5.352, 6.978, 22.181], [7.101, 5.831, 22.605], [3.644, 1.614, 18.624], [3.732, 0.135, 17.149], [8.848, 1.338, 16.968], [0.103, 0.58, 22.606], [1.854, 1.73, 22.178], [0.067, 6.838, 18.671], [0.216, 9.353, 18.858], [1.863, 7.822, 18.481], [7.101, 4.394, 21.08], [8.836, 9.368, 16.991], [0.104, 4.394, 21.079], [5.468, 1.475, 16.845], [7.088, 1.606, 18.845], [3.614, 6.754, 18.685], [8.809, 7.92, 18.396], [1.856, 5.508, 20.788], [0.052, 5.303, 17.102], [3.599, 8.271, 22.55], [8.852, 2.982, 20.596], [3.434, 5.243, 17.053], [1.225, 6.76, 14.821], [8.795, 5.151, 14.569], [5.418, 3.698, 15.38], [8.829, 4.011, 16.895], [4.405, 7.246, 16.306], [2.777, 2.261, 10.89], [5.319, 3.055, 11.688], [1.723, 3.763, 14.356], [0.162, 5.203, 15.044], [2.238, 8.887, 16.728], [5.245, 0.495, 12.234], [4.858, 6.143, 14.026], [5.364, 4.34, 17.16]]}, "structure_after_r2SCAN": {"cell_angstrom": [10.5, 10.5, 28.0], "elements": "Si O O O O O O O O O Si Si O Si O O O O O Si O O Si Si Si O O Si O O O O O Si Si Si Si O O O Si O Si O O Si O Si O O O O O O O Si Si O O Si O Si Si O O Si O O O O O Si Hf Hf O Hf Hf O O O Hf O Hf O O O O O O O O O O O Hf Hf O O O O O O O O O O O Hf O O O Hf O Hf Hf O Hf O O Hf O Hf Hf O O Hf O O Hf O O Hf Hf O Hf O O O Hf O Hf O O Hf Li Li Li O O Li Li Ca O O Li Ca O", "tags": "0100100000001111101000011001101000111101010101101010101100100110000111101112121222122222222111221122211212211212121112121222111221112121111212211111111111111", "positions_angstrom": [[1.001, 0.464, 6.388], [0.678, 9.198, 10.117], [0.733, 9.462, 5.762], [10.414, 1.648, 6.047], [3.354, 6.941, 10.593], [9.079, 9.995, 8.726], [3.467, 5.588, 7.6], [7.79, 6.24, 5.4], [2.524, 7.428, 5.775], [0.857, 7.606, 7.713], [3.625, 1.691, 6.852], [9.263, 5.832, 5.983], [0.414, 10.316, 12.491], [3.914, 8.411, 11.068], [7.815, 2.302, 10.276], [7.515, 3.908, 12.235], [7.337, 6.533, 11.845], [1.061, 4.887, 7.95], [2.707, 9.206, 11.785], [0.24, 6.236, 8.343], [2.949, 3.075, 7.339], [9.174, 3.035, 8.08], [0.988, 7.881, 6.111], [8.131, 5.156, 11.442], [3.225, 5.353, 11.034], [4.939, 6.402, 5.452], [7.831, 2.153, 6.022], [3.93, 8.207, 15.008], [0.188, 6.372, 9.937], [4.55, 7.909, 7.532], [4.544, 1.513, 10.483], [6.599, 3.22, 8.08], [0.977, 0.293, 7.994], [2.572, 4.368, 8.213], [0.247, 1.365, 11.913], [0.056, 10.429, 9.265], [0.439, 6.188, 11.52], [7.497, 8.945, 10.584], [10.41, 6.859, 5.39], [5.301, 8.186, 11.996], [3.802, 6.824, 6.567], [0.104, 1.201, 10.271], [9.294, 2.764, 6.456], [8.077, 4.822, 9.848], [5.089, 1.95, 6.184], [6.562, 7.718, 11.063], [2.906, 4.284, 9.788], [7.906, 3.385, 9.057], [4.52, 9.701, 14.633], [3.947, 0.714, 8.085], [6.586, 1.559, 12.615], [9.305, 6.053, 7.607], [9.308, 1.924, 12.442], [6.349, 5.993, 7.562], [1.774, 5.326, 11.839], [7.804, 2.292, 11.933], [7.565, 9.588, 9.056], [6.233, 4.165, 5.625], [0.566, 7.645, 12.23], [6.339, 5.727, 5.955], [6.504, 0.295, 8.83], [4.897, 0.425, 9.38], [1.092, 9.092, 11.685], [2.498, 0.951, 5.94], [7.126, 8.416, 8.037], [6.422, 2.822, 6.493], [9.533, 4.225, 5.731], [9.628, 5.39, 12.053], [5.86, 6.986, 9.817], [4.396, 4.708, 11.869], [4.489, 9.389, 9.896], [5.906, 7.376, 8.267], [2.424, 2.486, 17.975], [9.418, 2.623, 17.986], [7.466, 6.76, 17.822], [9.432, 6.799, 21.659], [5.796, 7.852, 17.954], [2.428, 8.053, 20.075], [4.12, 9.246, 18.375], [2.431, 0.078, 20.27], [4.181, 9.465, 20.559], [5.93, 8.053, 20.077], [7.827, 5.16, 16.572], [0.684, 5.649, 22.083], [4.181, 2.842, 22.03], [9.431, 5.326, 20.273], [0.681, 8.089, 22.032], [5.929, 2.802, 20.074], [7.677, 2.841, 22.029], [7.68, 8.091, 22.034], [4.182, 0.402, 22.083], [2.351, 6.315, 16.396], [4.062, 3.914, 18.375], [1.522, 2.249, 12.255], [4.181, 4.214, 20.558], [0.681, 9.464, 20.561], [7.762, 3.953, 18.421], [4.282, 4.409, 14.717], [0.682, 2.841, 22.028], [7.68, 0.402, 22.088], [2.431, 2.804, 20.074], [7.783, 9.223, 18.475], [0.658, 3.921, 18.392], [4.182, 5.651, 22.086], [2.369, 0.915, 16.408], [9.43, 8.053, 20.077], [5.933, 0.078, 20.269], [11.065, 0.057, 16.846], [7.38, 5.178, 14.682], [5.93, 5.328, 20.27], [2.331, 3.734, 16.401], [7.68, 9.464, 20.563], [3.356, 7.339, 13.807], [2.432, 6.798, 21.657], [5.935, 2.645, 17.975], [0.642, 1.399, 18.286], [7.716, 0.032, 16.913], [9.43, 0.077, 20.274], [6.068, 9.354, 16.658], [5.932, 1.549, 21.657], [9.472, 6.434, 16.365], [9.431, 1.549, 21.658], [5.93, 6.799, 21.659], [7.679, 5.652, 22.083], [4.223, 1.45, 18.114], [4.303, 0.009, 16.668], [9.428, 1.203, 16.427], [0.682, 0.402, 22.084], [2.432, 1.551, 21.657], [0.653, 6.694, 18.192], [0.799, 9.205, 18.309], [2.445, 7.689, 17.97], [7.679, 4.215, 20.558], [9.414, 9.227, 16.463], [0.682, 4.214, 20.558], [6.022, 1.353, 16.286], [7.659, 1.444, 18.297], [4.202, 6.615, 18.18], [9.395, 7.792, 17.889], [2.434, 5.329, 20.267], [0.623, 5.187, 16.649], [4.177, 8.092, 22.029], [9.43, 2.803, 20.075], [4.003, 5.087, 16.591], [1.74, 6.674, 14.389], [9.361, 5.05, 14.179], [5.996, 3.472, 14.924], [9.415, 3.88, 16.4], [4.988, 7.136, 15.785], [2.798, 2.192, 10.793], [5.267, 2.829, 11.606], [2.244, 3.698, 13.97], [0.701, 5.135, 14.61], [2.868, 8.785, 16.2], [5.52, 0.119, 13.301], [5.42, 5.979, 13.654], [5.944, 4.211, 16.705]]}, "run_times": ["melt and quench of 2 cells with the learned potential PET-MAD, 64 runs (157 atoms): 1,968 to 5,883 s each on 4 vCPUs (AMD EPYC, Intel Xeon).", "r²SCAN relaxation, 127 runs (157 atoms): 94 to 970 s each on 16 vCPUs (AMD EPYC, Intel Xeon).", "HSE06 single point, 4 runs (157 atoms): 369 to 795 s each on 16 vCPUs (AMD EPYC, Intel Xeon)."]}